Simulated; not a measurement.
{"film": "amorphous In–Zn oxide (In:Zn = 1:5)", "defect": "one H in an oxygen vacancy", "method": "Plane-wave PAW DFT in VASP 6.6.1, with the potentials In_d, Ga_d_GW, Zn, O and H, at 450 eV, in a periodic amorphous cell of about 72 metal atoms, made self-consistent at the one k-point (¼, ¼, ¼). Each run begins with a rough one in PBEsol, which in a charged cell gives a BRMIX warning, as it starts from neutral atoms. Every run is a single point at a structure that r²SCAN relaxed in our DFT code, in a cell that a learned potential had quenched. A defect's structure is a minimum from a search about one site. It needn't be the lowest there, nor its charge the stable one. The cell has one defect for about 100 O, and a uniform background cancels any charge. Its O are matched to the perfect film's by the least movement, which also names any vacant site, and a distance from the defect is from the nearest of that site and its H. r²SCAN and LAK are meta-GGAs, and HSE06 is a screened hybrid. A quadrupole coupling, as NMR sees it, is C_Q = eQV_zz/h, where V_zz is the largest principal value in size of the electric field gradient at the nucleus, with the atoms at rest and no spin. η is that tensor's asymmetry, from 0 to 1, and near 1 the sign of C_Q means little. Q is 2.85783 for ²H, −25.58 for ¹⁷O, 772 for ¹¹⁵In, 107 for ⁷¹Ga and 122 for ⁶⁷Zn, in mb (Pyykkö, Mol. Phys. 116, 1328, 2018), the last good to 8%. The cores are frozen, so their polarisation is left out. The atoms described are any H, any hydroxyl's O, the nearest metal to any H on metal and, where electrons are trapped, the nearby metal or pair of metals whose spheres gain most s electrons in r²SCAN. Beside an H, those must also match the metals that hold the electrons in our DFT code. If that leaves no O or no metal, the most changed one is added, which is that within 4 Å whose 1s level the defect moves most, up or down. In, Ga and Zn count as bonded to O within 2.65, 2.35 and 2.5 Å, and to H within 2.45, 2.2 and 2.25, and H to O within 1.3.", "film's_making": "The film is modelled by 6 cubic, periodic and stoichiometric cells of 150 atoms, with no surface and no hydrogen of their own. A learned potential cooled each from a melt, at 30 K/ps from 1,900 to 700 K, at no pressure. Most compositions were cooled more slowly, but those like this one then tend to crystallise. 2 more of this film's cells were dropped for beginning to crystallise. r²SCAN relaxed the cells to zero pressure, though a cube keeps a shear stress of about 1 GPa, and aged them: it put a vacancy (neutral, and +2) or a proton at each O, or a hydride beside each metal atom, relaxed, undid that and relaxed again, and kept any form that was over 0.04 eV lower with no O–O or metal–metal bond. A wider search can still find lower ones. A sputtered or ALD film isn't made so, and its structure may differ.", "known_errors": "Against PySCF's r²SCAN with all electrons in 11 small molecules, the gradients at In, Ga and Zn were on average 10 to 12% too small with the usual potentials, and 2 to 4% with semicore ones, which free the next s and p shells. With either they were about 4% too small at O, and 3% too large at H. In four cells of amorphous InGaZnO₄, semicore potentials raised In's by 10%, Ga's by 9% and Zn's by 4%. No value here is corrected for that. In five defects' cells with the usual potentials, a cutoff of 600 eV or four k-points moved an element's in r²SCAN by under 1% on average. No larger cell was tried, and no second code has repeated a film.", "lab_check": "Against seven measured couplings of Zn, Ga and O in crystalline oxides and hydroxides, r²SCAN's median miss was 20%, which misses our bar of 15%, LAK's 20% and HSE06's 18%. r²SCAN's were 20 to 26% too small at three Ga, 43% at the one Zn, and up to 17% too large at three O. With semicore potentials, which we tried afterwards, its median miss was 18%. We found none at In or H, or in a film.", "series": "Quadrupole couplings: single H atoms in oxygen vacancies in amorphous In–Zn oxide (In:Zn = 1:5)", "cell": {"name": "cell 1, site 129", "atoms_with_no_defect": "In12 Zn60 O78", "side_Å": 12.31, "film's_density_g/cm³": 5.92}, "charge": "−1", "hydrogen_is": "H on metal", "metals_about_the_vacant_site_in_the_perfect_film": "Zn4", "atoms_within_4_Å_of_the_defect_or_described_below,_by_their_numbers_in_this_cell,_xyz_in_Å": "the vacant site: 0.66 0.10 0.23; H 149: 0.00 0.00 0.00; Zn 20: -1.17 0.72 -0.87; Zn 67: 0.22 -1.55 0.85; Zn 56: 2.10 -0.93 -0.55; Zn 46: 2.44 1.22 2.02; O 117: -1.22 1.43 2.05; O 73: 2.26 0.32 -2.04; O 103: -1.51 -2.42 0.61; O 124: -2.18 -0.66 -1.88; O 79: -0.41 1.92 -2.29; O 146: 3.26 1.67 0.35; O 75: -2.78 1.70 -0.37; O 81: 2.65 -0.50 2.87; Zn 51: 2.64 -2.28 1.71; Zn 30: -1.68 2.88 0.86; O 91: 0.15 -2.24 2.76; Zn 17: 0.85 0.80 -3.31; Zn 50: -2.86 -2.06 -0.66; Zn 18: -1.11 -1.94 -2.82; Zn 43: 2.94 2.17 -1.63; O 93: 2.66 -2.68 -1.34; Zn 21: 1.10 -1.10 3.97; Zn 39: -0.31 2.01 3.57; O 125: 0.20 -3.34 -2.12; Zn 19: -1.83 -2.28 2.69; O 72: 0.31 -1.01 -3.84", "about_this_form": ["In r²SCAN this form's highest filled level lies over the conduction edge or within 0.3 eV of it, so in a larger cell the band may take its electrons.", "Its H is bonded as at charge +1, and metals nearby trap the two further electrons. Except in Ga-rich films with no In, such forms nearly always lie over their site's form at +1 in HSE06, even with the Fermi level at the conduction edge."], "nuclei": [{"nucleus": "²H of atom 149", "is": "an H on metal", "neighbours_(and_how_many_O_each_metal_has)": "Zn at 1.63 Å (3 O), Zn at 1.78 Å (2 O); nearest O at 2.78 and 2.92 Å", "C_Q_MHz": {"r²SCAN": 0.066, "LAK": 0.068, "HSE06": 0.069}, "η": {"r²SCAN": 0.25, "LAK": 0.26, "HSE06": 0.25}}, {"nucleus": "¹⁷O of atom 93", "is": "the most changed O within 4 Å", "neighbours_(and_how_many_O_each_metal_has)": "Zn at 1.95 Å (4 O), Zn at 1.96 Å (4 O), Zn at 2.00 Å (2 O), Zn at 2.24 Å (5 O)", "from_the_defect_Å": 3.77, "in_the_perfect_film": "Zn at 2.01 Å (4 O), Zn at 2.10 Å (4 O), Zn at 2.12 Å (5 O), Zn at 2.12 Å (4 O), Zn at 2.13 Å (4 O)", "moved_from_there_Å": 1.55, "in_the_perfect_film_in_r²SCAN": {"C_Q_MHz": -1.85, "η": 0.27}, "C_Q_MHz": {"r²SCAN": -3.34, "LAK": -3.2, "HSE06": -3.49}, "η": {"r²SCAN": 0.89, "LAK": 0.89, "HSE06": 0.95}}, {"nucleus": "⁶⁷Zn of atom 20", "is": "the nearest metal to an H on metal", "neighbours": "O at 1.95, 1.99 and 2.01 Å; H at 1.63 Å; nearest metal Zn at 2.81 Å", "from_the_defect_Å": 1.63, "in_the_perfect_film": "O at 2.00, 2.00, 2.02 and 2.05 Å; nearest metal Zn at 2.76 Å", "moved_from_there_Å": 0.25, "in_the_perfect_film_in_r²SCAN": {"C_Q_MHz": -14.8, "η": 0.4}, "C_Q_MHz": {"r²SCAN": -14.1, "LAK": -14.4, "HSE06": -15.0}, "η": {"r²SCAN": 0.45, "LAK": 0.45, "HSE06": 0.42}}, {"nucleus": "⁶⁷Zn of atom 56", "is": "a metal with a share of the trapped electrons", "neighbours": "O at 1.95 and 2.00 Å; nearest metal Zn at 2.42 Å", "from_the_defect_Å": 1.94, "in_the_perfect_film": "O at 1.95, 1.97, 2.06, 2.12 and 2.38 Å; nearest metal Zn at 2.81 Å", "moved_from_there_Å": 0.55, "s_electrons_gained_in_r²SCAN": 0.12, "in_the_perfect_film_in_r²SCAN": {"C_Q_MHz": 23.0, "η": 0.84}, "C_Q_MHz": {"r²SCAN": 38.8, "LAK": 39.8, "HSE06": 40.4}, "η": {"r²SCAN": 0.38, "LAK": 0.4, "HSE06": 0.4}}, {"nucleus": "⁶⁷Zn of atom 67", "is": "a metal with a share of the trapped electrons", "neighbours": "O at 1.95 and 2.03 Å; H at 1.78 Å; nearest metal Zn at 2.42 Å", "from_the_defect_Å": 1.78, "in_the_perfect_film": "O at 1.93, 1.95, 2.02 and 2.10 Å; nearest metal Zn at 2.81 Å", "moved_from_there_Å": 0.21, "s_electrons_gained_in_r²SCAN": 0.08, "in_the_perfect_film_in_r²SCAN": {"C_Q_MHz": -20.4, "η": 1.0}, "C_Q_MHz": {"r²SCAN": 31.3, "LAK": 31.9, "HSE06": 32.0}, "η": {"r²SCAN": 0.49, "LAK": 0.51, "HSE06": 0.52}}], "other_atoms_within_4_Å": {"columns": "the atom (and its neighbours), its distance from the defect in Å, C_Q in MHz in the perfect film in r²SCAN, the same here in r²SCAN, LAK and HSE06, and η here in r²SCAN", "rows": ["Zn 46 (3 O, was 4 O) 2.76 -20.7 49.9 51.0 50.4 0.15", "O 117 (Zn3) 2.78 2.97 3.12 2.98 3.20 0.34", "O 73 (Zn4) 2.79 -1.75 -1.80 -1.71 -1.87 0.39", "O 103 (Zn4) 2.92 -2.50 -2.47 -2.34 -2.54 0.58", "O 124 (InZn3) 2.95 2.61 -2.57 -2.44 -2.71 0.84", "O 79 (InZn3) 3.01 -1.76 -1.80 -1.68 -1.93 0.44", "O 146 (Zn4, was Zn5) 3.04 -1.97 -3.14 -3.01 -3.24 0.90", "O 75 (InZn3) 3.28 5.83 5.64 5.23 5.91 0.34", "O 81 (InZn3) 3.36 1.98 2.65 2.56 2.79 0.29", "Zn 51 (3 O, was 4 O) 3.43 -17.9 16.5 17.0 17.2 0.90", "Zn 30 (4 O) 3.44 23.9 22.4 22.8 22.9 0.60", "O 91 (InZn3) 3.48 -0.78 0.94 0.91 1.06 0.82", "Zn 17 (4 O) 3.51 15.7 15.3 15.6 15.5 0.39", "Zn 50 (4 O) 3.59 -19.4 -15.6 -15.8 -16.2 0.82", "Zn 18 (4 O) 3.60 23.9 21.5 22.0 22.0 0.65", "Zn 43 (5 O, was 4 O) 3.60 20.9 20.5 21.1 20.7 0.42", "Zn 21 (4 O) 3.95 -19.2 -19.4 -19.7 -20.2 0.54", "Zn 39 (4 O) 3.96 -13.1 -22.4 -22.5 -23.5 0.76", "O 125 (Zn4) 3.96 -2.06 -2.07 -1.95 -2.14 0.51", "Zn 19 (4 O) 3.98 -25.0 -26.3 -26.6 -27.7 0.64", "O 72 (InZn3) 3.99 -2.34 2.38 2.24 2.52 0.91"]}, "run_times": ["r²SCAN ground state, with core levels and field gradients, in VASP, 2 runs (150 atoms): 407 to 479 s each on 16 vCPUs (AMD EPYC, Intel Xeon).", "LAK ground state, with core levels and field gradients, in VASP (150 atoms): 413 s on 16 vCPUs (Intel Xeon).", "HSE06 ground state, with core levels and field gradients, in VASP (150 atoms): 2,850 s on 16 vCPUs (AMD EPYC)."]}